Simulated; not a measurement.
{"formula": "CaBiO3", "space_group": "R-3", "property": "relaxed structure and formation energy", "method": {"name": "r²SCAN", "program": "dft", "known_error": "On oxides and halides in our tests, it missed measured formation enthalpies by 0.07 eV per atom and volumes by 1% on average. Its competing phases and elements may have used any of our builds. Put on one zero, their energies agreed within 0.13 meV per atom in nine of ten, but about one magnetic run in fifty ended in another state."}, "notes": ["A learned potential took the relaxation's first steps, and DFT finished it. No distortion of lower symmetry was looked for, except any that an order of spins or orbitals brings, so the crystal may be unstable against one.", "The values with spin–orbit coupling rest on a further run, with no atom moved. All the others leave it out. In our tests on four compounds of Pb, formation energies lay 0.12 eV per atom below measured enthalpies on average without the coupling, and 0.03 below with it.", "The hull is built from a list of measured and predicted phases of these elements, in the same method. Most of those were relaxed by a learned potential and then loosely by DFT, which in a few left the potential's cell as it was.", "Without spin–orbit coupling, which lowers free atoms of Tl, Pb, Bi and Po, the cohesive energy is too high.", "The formation energy is relative to fcc Ca, rhombohedral Bi and O₂ molecules.", "The relaxed crystal is itself among the listed phases, one from the Materials Project."], "caution": "Some of these results are doubtful; see the notes after them.", "structure": {"cell": {"a": 5.895, "c": 15.024}, "sites": [["Ca", "6c", 0, 0, 0.1372], ["Bi", "6c", 0, 0, 0.3548], ["O", "18f", 0.0118, 0.2923, 0.2553]], "relaxed_in": "r²SCAN", "before_relaxation": {"source": "a calculated one from the Open Quantum Materials Database", "space_group": "R-3", "cell": {"a": 5.888, "c": 15.111}, "sites": [["Ca", "6c", 0, 0, 0.1376], ["Bi", "6c", 0, 0, 0.3548], ["O", "18f", 0.0112, 0.2939, 0.2541]]}}, "values": {"formation_energy_eV_per_atom": -1.942, "energy_above_hull_meV_per_atom": 74, "cohesive_energy_eV_per_atom": 4.52, "band_gap_eV": 0.0, "states_at_fermi_level_per_eV_per_atom": 0.14, "unenhanced_sommerfeld_coefficient_mJ_per_K2_per_mol_of_atoms": 0.32, "density_g_per_cm3": 6.54, "volume_Å3_per_atom": 15.07, "magnetic_order": "none", "formation_energy_with_spin_orbit_eV_per_atom": -1.845, "band_gap_with_spin_orbit_eV": 0.0, "states_at_fermi_level_with_spin_orbit_per_eV_per_atom": 0.14, "dimensions_of_bonding": 3, "is_polar": false, "nearest_neighbours_Å": {"Bi–O": 2.24, "Ca–O": 2.34}, "neighbours": {"Ca": "6 O (3 at 2.34 and 3 at 2.45 Å) [CaO₆ octahedron, angles 73 to 106°]", "Bi": "6 O (3 at 2.24 and 3 at 2.26 Å) [BiO₆ octahedron, angles 79 to 106°]", "O": "2 Bi at 2.24 and 2.26 Å and 2 Ca at 2.34 and 2.45 Å"}, "shortest_distances_of_other_pairs_Å": {"Ca–Bi": 3.27, "Bi–Bi": 3.46, "Ca–Ca": 3.52}, "lowest_mixture_of_other_formulas": [{"formula": "Ca4Bi2O9", "space_group": "P2_1/c", "share_of_atoms": 0.643, "formation_energy_eV_per_atom": -2.258, "structure_is_by_analogy": true}, {"formula": "CaBi2O4", "space_group": "C2/c", "share_of_atoms": 0.2, "formation_energy_eV_per_atom": -1.875, "structure_is_from": "the Materials Project"}, {"formula": "Bi4O7", "space_group": "P-1", "share_of_atoms": 0.157, "formation_energy_eV_per_atom": -1.197, "structure_is_from": "the Materials Project"}], "energy_above_that_mixture_meV_per_atom": 73}, "notes_on_the_results": {"notes": ["The states at the Fermi level are averaged over about 0.1 eV. Its bands overlap so little that this average may be what gives it most of them, so they and the Sommerfeld coefficient are only rough.", "Through its 6 O, Ca shares a face with 1 Bi, edges with 3 Ca, and corners with 9 Bi. Through its 6 O, Bi shares a face with 1 Ca, edges with 3 Bi, and corners with 9 Ca.", "The crystal lies 74 meV per atom above another structure of this formula, one from OQMD in space group R3. That structure has a formation energy of −2.016 eV per atom and 14.8 Å³ per atom, and is listed with 10 atoms in its primitive cell. On its own mesh of k-points, that structure's gap is 2.3 eV in r²SCAN.", "No moments survive from a start with parallel spins.", "Any gap is under 0.05 eV, as the valence and conduction bands touch or nearly do. They are at most 0.01 eV apart.", "With spin–orbit coupling any gap is at most 0.01 eV.", "Its bands, in r²SCAN, touch or overlap only slightly, and that functional can close a real gap."]}, "run_times": {"relaxation_and_ground_state": ["The learned potential PET-MAD, first guess at the structure, which DFT may not use (10 atoms): 15 s on 4 vCPUs (AMD EPYC).", "r²SCAN single point, 4 runs (10 atoms): from 7 s (98 k-points, light settings) to 14 s (320 k-points) on 4 vCPUs (AMD EPYC), summing to 41 s.", "r²SCAN single point (10 atoms, 9×9×9 k-mesh): 9 s on 16 vCPUs (AMD EPYC).", "r²SCAN relaxation (10 atoms, 5×5×5 k-mesh, 6 steps): 15 s on 4 vCPUs (AMD EPYC).", "r²SCAN single point with band energies, 2 runs (10 atoms, 7×7×7 k-mesh): 8 s (bands at 247 k-points) and 14 s (bands at 847 k-points) on 16 vCPUs (AMD EPYC).", "r²SCAN single point with band energies, 2 runs (10 atoms, 7×7×7 k-mesh): 14 s (bands at 17 k-points) and 14 s (bands at 16 k-points) on 4 vCPUs (AMD EPYC).", "r²SCAN single point with density of states (10 atoms, 5×5×5 k-mesh, 10×10×10 k-mesh for the density of states): 6 s on 16 vCPUs (AMD EPYC).", "r²SCAN+SOC single point with density of states (10 atoms, 5×5×5 k-mesh, 10×10×10 k-mesh for the density of states): 50 s on 16 vCPUs (AMD EPYC).", "r²SCAN+SOC single point with band energies (10 atoms, 5×5×5 k-mesh, bands at 11 k-points): 8 s on 16 vCPUs (AMD EPYC).", "Together these used 32 vCPU-minutes."]}}